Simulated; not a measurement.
{"formula": "PdGaGe", "space_group": "F-43m", "property": "optical response and colour of a metal", "method": {"name": "r²SCAN", "program": "dft", "known_error": "In our tests on 21 metals, its reflectance near 633 nm missed the measured one by 4 percentage points in the median, but by 19 to 28 in copper, TiN and AuAl₂, and in an earlier test by 38 in VN."}, "notes": ["The spectrum is that of independent particles, without local fields or spin–orbit coupling. The free electrons' damping isn't calculated, but taken as 0.1 eV. The transitions between bands are smeared by 0.1 eV, and their lifetimes, which would smooth peaks and dips, are left out.", "A reflectance is a flat surface's at normal incidence, and the colour is that of its mirror reflection in daylight. They and ε are means over polarisations. The film is free-standing and has that mean ε, and the sunlight is AM1.5G. The sphere is far smaller than the wavelength, and a value for a range is a mean over photon energy. The dip is the lowest clear local minimum from 390 to 750 nm, and its place is only rough.", "The lowest plasmon is taken as the first energy at which ε₁ rises through zero with an ε₂ under 2, or under 5 if that zero is sharp. The strongest peak of energy loss can lie far higher. Over 8 eV ε₁ often grazes zero, so the plasmon can be many eV wide, and another zero could have counted. Its energy hasn't been tested against measurement."], "structure": {"cell": {"a": 5.953}, "sites": [["Pd", "4a", 0, 0, 0], ["Ga", "4c", 0.25, 0.25, 0.25], ["Ge", "4d", 0.75, 0.75, 0.75]], "relaxed_in": "r²SCAN", "starting_structure": "a calculated one from the Open Quantum Materials Database"}, "values": {"unscreened_plasma_energy_of_free_electrons_eV": 7.35, "lowest_plasmon_eV": 14.62, "interband_onset_eV": null, "reflectance_percent": {"450 nm": 66, "550 nm": 58, "633 nm": 52, "650 nm": 52}, "permittivity_at_633_nm": {"ε1": 1.3, "ε2": 19}, "dip_in_reflectance": {"wavelength_nm": 650, "reflectance_percent": 52}, "interband_ε2": {"0.5 eV": 24, "0.75 eV": 14, "1 eV": 13, "1.25 eV": 15, "1.5 eV": 15, "2 eV": 19, "3 eV": 14, "5 eV": 5.3}, "colour_CIELAB": {"L*": 80, "a*": -1, "b*": -8, "C*": 8}, "sunlight_absorbed_by_an_opaque_piece_percent": 33, "daylight_through_a_10_nm_film_percent": 18, "absorption_of_a_small_sphere_in_water_um2_per_um3": {"400 to 700 nm": 11, "700 to 1350 nm": 6.2}, "mean_interband_ε2_from_800_to_2500_nm": 15}, "ground_state": {"method": "r²SCAN", "program": "dft", "energy_above_hull_meV_per_atom": 121, "magnetic_order": "none"}, "notes_on_the_results": {"notes": ["The mean ε₁ first rises through zero at 1.88 eV, but with an ε₂ of 18 that is too damped to count as a plasmon. The lowest zero that is sharp, or has little loss, is the plasmon at 14.62 eV.", "Up to 8 eV, the mean ε₂ of the transitions between bands has local peaks of 25 at 2.4 eV and 8.2 at 6.9 eV. It is already over 1 at 0.3 eV, the lowest energy that is looked at, so no onset is given. A clear window, in which it stays under 1 just above the plasmon, is looked for only where the plasmon lies under 5 eV.", "Between 0.5 and 5 eV, a small sphere of it in water absorbs with its most prominent peak at 4.49 eV, where its cross-section for each volume is 93 μm² per μm³ and ε is −2.6 + 5.0i. The sphere's plasmon needs ε₁ near −3.5 and a small ε₂."]}, "run_times": {"this_property": ["r²SCAN single point with independent-particle optics (3 atoms, 10×10×10 k-mesh, 46 bands, k·p interpolation between the k-points): 28 s on 4 vCPUs (Intel Xeon)."]}}